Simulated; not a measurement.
{"material": "amorphous Y₀.₈Sc₀.₂O₀.₉₁N₀.₃₉ on 4H-SiC", "family": "amorphous insulators on GaN and silicon carbide", "design": {"channel": "4H-SiC", "host": "Y", "guest": "Sc", "share": 0.2, "nitrogen": 0.3}, "what": "one cell of amorphous Y₀.₈Sc₀.₂O₀.₉₁N₀.₃₉", "formula": "Sc9Y36N17O42", "method": "Quenched from the melt with the learned potential PET-MAD, which also gave the vibrations, and relaxed with its cell in r²SCAN (our DFT code). The gap with vibrations is from one snapshot, so its difference from the gap at rest is noisy. A gap is at Γ. It passes over one filled level for every 20 anions, and up to as many empty ones that are spread over fewer than ten atoms. The optical permittivity is from r²SCAN in VASP.", "check_against_measurements": {"summary": "Barriers for holes were compared with 18 photoemission values from three groups, mostly of simple oxides on GaN. A change of insulator within one group's values was 0.63 eV off, against 1.03 eV for predicting no change, but among the metal oxides alone it was hardly better than predicting no change. Barriers for electrons failed the same check (1.6 eV off, no better than no change), and oxynitrides, the interface's own dipole and the other properties are unchecked.", "properties": {"barrier for holes": {"bar": "missed, with an error in a change of 0.63 eV, where 0.5 was allowed and predicting no change gives 1.03", "least_change_taken_as_resolved": "0.65 eV"}}, "failed": {"barrier for electrons": "an error in a change of 1.63 eV, against a bar of 0.50 and 1.60 for predicting no change"}}, "known_limit": "Against 12 measured cases on GaN and SiC, ten of this method's conduction edges were within about 0.8 eV, as often high as low. MgO's was about 3 eV too low, and that of an oxide of Al and Ti 1.5 eV too high. So a change in the barrier for electrons between insulators was no better than predicting none.", "caveats": ["By our own rule, a cell is partly crystallised if its cations' strongest Bragg peak is over half a perfect crystal's. Glassy ones have 0.15 to 0.4 of it, and some lie between.", "The hybrid's gaps of these glasses can miss those of real films by about 2 eV either way. Silica's is 9.9 eV against a measured 8.9 (Afanas'ev and Stesmans, 2000), and MgO's barriers on GaN are 2.3 eV for holes and 0.1 for electrons, against a measured 1.2 and 2.8 (Supardan and colleagues, 2019)."], "quench_ps": 13.8, "partly_crystallised": false, "density_g_cm3": 4.811, "optical_permittivity_zz": 4.746, "gap_ev": {"r2scan": 3.061, "hse06": 3.802, "dielectric_dependent_pbe0": 4.234, "dielectric_dependent_pbe0_with_vibrations": 4.095}, "cations": {"Sc": {"anions_around": 5.111, "median_bond_angstrom": 2.112}, "Y": {"anions_around": 6.167, "median_bond_angstrom": 2.326}}, "largest_force_left_ev_angstrom": 0.041, "structure_from_learned_potential": {"lattice_angstrom": [[11.76, 0.0, 0.0], [0.0, 11.76, 0.0], [0.0, 0.0, 11.76]], "sites_fractional": [["Sc", 0.2479, 0.0269, 0.8834], ["O", 0.6574, 0.7853, 0.9965], ["O", 0.6351, 0.5317, 0.6192], ["Sc", 0.9015, 0.4755, 0.8772], ["Y", 0.298, 0.4128, 0.6275], ["N", 0.1713, 0.6984, 0.0144], ["N", 0.4649, 0.6209, 0.9123], ["Y", 0.4801, 0.0827, 0.0817], ["O", 0.6151, 0.1834, 0.6656], ["O", 0.4744, 0.9712, 0.2638], ["O", 0.8477, 0.3011, 0.5784], ["Y", 0.723, 0.2377, 0.0298], ["O", 0.2308, 0.0733, 0.3541], ["N", 0.5404, 0.2519, 0.9878], ["Y", 0.294, 0.6046, 0.4229], ["Sc", 0.1642, 0.8567, 0.7025], ["Y", 0.0292, 0.3511, 0.6467], ["O", 0.4417, 0.7313, 0.4403], ["Sc", 0.5024, 0.5877, 0.7344], ["Y", 0.787, 0.2216, 0.7391], ["O", 0.2618, 0.7949, 0.3065], ["Sc", 0.3231, 0.5913, 0.1065], ["Y", 0.9579, 0.3079, 0.1624], ["O", 0.1311, 0.2133, 0.5776], ["N", 0.5344, 0.0065, 0.898], ["O", 0.8299, 0.0376, 0.6212], ["O", 0.2006, 0.741, 0.5403], ["Y", 0.0921, 0.2009, 0.3923], ["N", 0.3002, 0.1739, 0.7998], ["O", 0.9164, 0.4984, 0.7064], ["O", 0.969, 0.8404, 0.4643], ["O", 0.1406, 0.1412, 0.9929], ["Y", 0.2943, 0.1098, 0.6177], ["Y", 0.4077, 0.1147, 0.3682], ["O", 0.783, 0.356, 0.8825], ["Y", 0.8152, 0.7231, 0.0967], ["N", 0.0729, 0.9605, 0.8167], ["N", 0.9456, 0.0822, 0.3742], ["Y", 0.0477, 0.5002, 0.3589], ["Sc", 0.8531, 0.9642, 0.4637], ["O", 0.984, 0.2119, 0.7764], ["Sc", 0.5598, 0.6733, 0.0809], ["Y", 0.4951, 0.179, 0.8186], ["Y", 0.0188, 0.0667, 0.6536], ["Y", 0.0658, 0.565, 0.0915], ["O", 0.1398, 0.26, 0.2095], ["Y", 0.6076, 0.6918, 0.5079], ["N", 0.1654, 0.9772, 0.5785], ["N", 0.1615, 0.481, 0.5104], ["Y", 0.0261, 0.7896, 0.9149], ["Y", 0.1812, 0.3083, 0.9012], ["Y", 0.9344, 0.9963, 0.1936], ["Y", 0.3027, 0.3626, 0.188], ["O", 0.9029, 0.1519, 0.0923], ["O", 0.6871, 0.07, 0.4177], ["O", 0.4443, 0.9988, 0.5382], ["O", 0.9483, 0.6199, 0.2257], ["N", 0.8283, 0.8534, 0.2413], ["N", 0.2137, 0.5359, 0.2394], ["O", 0.4208, 0.4833, 0.4908], ["O", 0.7114, 0.8467, 0.4709], ["O", 0.5922, 0.7596, 0.2405], ["N", 0.5361, 0.766, 0.68], ["O", 0.3079, 0.9927, 0.0494], ["N", 0.1561, 0.4396, 0.764], ["O", 0.3386, 0.5968, 0.6871], ["O", 0.787, 0.112, 0.8885], ["Y", 0.6281, 0.0061, 0.5842], ["N", 0.3155, 0.8895, 0.7744], ["Y", 0.1401, 0.8998, 0.41], ["Y", 0.8025, 0.2333, 0.3965], ["Y", 0.8609, 0.7183, 0.3699], ["O", 0.4721, 0.3998, 0.7527], ["Y", 0.3789, 0.8267, 0.594], ["Y", 0.4782, 0.8279, 0.8563], ["O", 0.4736, 0.5018, 0.154], ["O", 0.3996, 0.7457, 0.1242], ["O", 0.7223, 0.5894, 0.394], ["O", 0.1035, 0.7054, 0.7724], ["O", 0.6689, 0.3636, 0.4271], ["O", 0.925, 0.6324, 0.9647], ["O", 0.7615, 0.3257, 0.1953], ["Y", 0.7968, 0.4818, 0.5417], ["Y", 0.6625, 0.9338, 0.2769], ["O", 0.6997, 0.5793, 0.1163], ["N", 0.9592, 0.3402, 0.3529], ["Y", 0.233, 0.8384, 0.1257], ["N", 0.2839, 0.4398, 0.0038], ["Y", 0.6557, 0.4697, 0.2573], ["O", 0.6685, 0.0525, 0.1204], ["Y", 0.4729, 0.4282, 0.9551], ["Y", 0.5421, 0.3579, 0.5607], ["Y", 0.2464, 0.594, 0.8492], ["Sc", 0.2158, 0.1078, 0.1603], ["N", 0.371, 0.1893, 0.1989], ["O", 0.9009, 0.9043, 0.0044], ["O", 0.1115, 0.959, 0.1937], ["O", 0.39, 0.2451, 0.5221], ["Sc", 0.4364, 0.8067, 0.2848], ["Y", 0.0741, 0.6124, 0.6155], ["O", 0.9415, 0.5905, 0.486], ["Y", 0.7078, 0.9614, 0.9635], ["Y", 0.9732, 0.0849, 0.9274], ["O", 0.0075, 0.4057, 0.0042]]}, "structure_after_r2scan": {"lattice_angstrom": [[11.938, 0.492, -0.206], [0.492, 11.317, 0.203], [-0.206, 0.203, 11.564]], "sites_fractional": [["Sc", 0.2457, 0.048, 0.8677], ["O", 0.6466, 0.7969, 0.9863], ["O", 0.6335, 0.4994, 0.6187], ["Sc", 0.9115, 0.4666, 0.8938], ["Y", 0.2891, 0.4085, 0.6442], ["N", 0.1749, 0.7165, 0.0137], ["N", 0.4748, 0.6201, 0.9039], ["Y", 0.4757, 0.0879, 0.0911], ["O", 0.6177, 0.2076, 0.6595], ["O", 0.4899, 0.9589, 0.2513], ["O", 0.869, 0.2516, 0.6196], ["Y", 0.7149, 0.2265, 0.0383], ["O", 0.2297, 0.0635, 0.3894], ["N", 0.5372, 0.2287, 0.9679], ["Y", 0.3112, 0.623, 0.4024], ["Sc", 0.1451, 0.8929, 0.69], ["Y", 0.021, 0.3708, 0.6645], ["O", 0.4659, 0.7349, 0.4402], ["Sc", 0.509, 0.5829, 0.735], ["Y", 0.7521, 0.3053, 0.7606], ["O", 0.2739, 0.8003, 0.2879], ["Sc", 0.3279, 0.5886, 0.109], ["Y", 0.8766, 0.3884, 0.171], ["O", 0.1283, 0.2721, 0.5438], ["N", 0.5767, 0.998, 0.8055], ["O", 0.8159, 0.9737, 0.6474], ["O", 0.2173, 0.7818, 0.5316], ["Y", 0.029, 0.1695, 0.4193], ["N", 0.2854, 0.2027, 0.7715], ["O", 0.8596, 0.4578, 0.7283], ["O", 0.9995, 0.778, 0.4578], ["O", 0.1746, 0.1568, 0.0174], ["Y", 0.263, 0.122, 0.5888], ["Y", 0.4417, 0.0885, 0.3836], ["O", 0.7831, 0.377, 0.9404], ["Y", 0.8091, 0.7147, 0.075], ["N", 0.0755, 0.9887, 0.8427], ["N", 0.893, 0.0401, 0.3629], ["Y", 0.0732, 0.4425, 0.3738], ["Sc", 0.8924, 0.9214, 0.4991], ["O", 0.0101, 0.2688, 0.8269], ["Sc", 0.5636, 0.6592, 0.0642], ["Y", 0.4839, 0.1826, 0.792], ["Y", 0.9414, 0.0853, 0.7076], ["Y", 0.0919, 0.5533, 0.095], ["O", 0.1437, 0.2812, 0.2864], ["Y", 0.6326, 0.6856, 0.5237], ["N", 0.0566, 0.0108, 0.5667], ["N", 0.2048, 0.5084, 0.4907], ["Y", 0.024, 0.8005, 0.9095], ["Y", 0.1827, 0.3294, 0.9069], ["Y", 0.9182, 0.9792, 0.1812], ["Y", 0.3256, 0.3589, 0.3154], ["O", 0.8934, 0.1776, 0.1189], ["O", 0.6286, 0.0683, 0.4112], ["O", 0.4352, 0.0082, 0.5552], ["O", 0.965, 0.5504, 0.2327], ["N", 0.8409, 0.8144, 0.2277], ["N", 0.233, 0.5316, 0.2405], ["O", 0.4557, 0.4755, 0.3891], ["O", 0.7487, 0.8188, 0.4623], ["O", 0.6034, 0.7297, 0.2384], ["N", 0.5483, 0.7568, 0.6827], ["O", 0.3628, 0.9756, 0.993], ["N", 0.148, 0.4744, 0.7534], ["O", 0.348, 0.6046, 0.6724], ["O", 0.8107, 0.1365, 0.8714], ["Y", 0.6307, 0.0052, 0.6207], ["N", 0.3025, 0.9221, 0.7451], ["Y", 0.141, 0.8981, 0.3893], ["Y", 0.7545, 0.1941, 0.3445], ["Y", 0.8757, 0.6778, 0.3633], ["O", 0.4649, 0.3918, 0.7479], ["Y", 0.3887, 0.8249, 0.5947], ["Y", 0.4841, 0.8451, 0.8566], ["O", 0.4885, 0.5053, 0.1319], ["O", 0.4079, 0.7457, 0.1104], ["O", 0.7334, 0.5718, 0.4011], ["O", 0.0995, 0.7358, 0.7511], ["O", 0.6648, 0.3405, 0.4272], ["O", 0.9394, 0.6295, 0.9621], ["O", 0.7045, 0.3208, 0.1973], ["Y", 0.8087, 0.4238, 0.5086], ["Y", 0.6811, 0.9063, 0.2875], ["O", 0.7229, 0.5576, 0.1239], ["N", 0.9045, 0.3252, 0.3622], ["Y", 0.2451, 0.864, 0.101], ["N", 0.28, 0.47, 0.9838], ["Y", 0.6193, 0.484, 0.2773], ["O", 0.6821, 0.0421, 0.1173], ["Y", 0.4635, 0.4206, 0.96], ["Y", 0.535, 0.3583, 0.546], ["Y", 0.253, 0.6192, 0.8412], ["Sc", 0.2072, 0.1444, 0.2038], ["N", 0.3694, 0.1919, 0.2171], ["O", 0.886, 0.8941, 0.9987], ["O", 0.1072, 0.9803, 0.1913], ["O", 0.3781, 0.2594, 0.4977], ["Sc", 0.4521, 0.7957, 0.2714], ["Y", 0.0972, 0.64, 0.5856], ["O", 0.964, 0.5271, 0.5125], ["Y", 0.7184, 0.9727, 0.9315], ["Y", 0.9959, 0.1425, 0.9672], ["O", 0.0191, 0.3949, 0.0279]]}, "run_times": ["r²SCAN and HSE06 on the channel's crystal in our DFT code (8 atoms): 8 s on 16 vCPUs (Intel Xeon).", "melt, quench and vibrations of the glass with PET-MAD, 6 runs (104 atoms): 663 to 1,874 s each on 4 vCPUs (AMD EPYC, Intel Xeon).", "r²SCAN relaxation of the glass in our DFT code, 6 runs (104 atoms): 215 to 1,528 s each on 16 vCPUs (Intel Xeon).", "levels of the glass in our DFT code, once with HSE06 and twice with dielectric-dependent PBE0, 6 runs (104 atoms): 352 to 509 s each on 16 vCPUs (Intel Xeon).", "melt and quench of the insulator on the channel with PET-MAD, 10 runs (273 atoms): 1,063 to 1,274 s each on 16 vCPUs (AMD EPYC, Intel Xeon).", "r²SCAN relaxation of the stack in our DFT code, 10 runs (369 atoms): 383 to 581 s each on 16 vCPUs (Intel Xeon)."]}